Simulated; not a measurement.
{"defect": "As in place of Si", "place": "1.6 Å into the amorphous Si₄O₅N₂ from interface 2, Si(001) under Si₄O₅N₂", "stack": "Si₄O₅N₂ on Si(001)", "series": ["an impurity on one Si site of amorphous Si₄O₅N₂ (at atom Si168) in a stack of Si₄O₅N₂ on Si(001), by its element"], "model": "The clean cell has 236 atoms and is 11.5 × 11.5 Å in the plane. It repeats 18 Å of Si and 11 Å of amorphous Si₄O₅N₂, with no vacuum. In the plane the Si has r²SCAN's lattice constant (a = 5.444 Å). The film is one small, fully bonded network of about 2.4 g/cm³, which stands in for the glass. The channel's atoms with one, two and three bonds to O or N number 4, 4 and 1 at interface 1, and 4, 5 and 3 at interface 2. The cell is one of 48 networks that were annealed by switching bonds under a model of springs, with six H atoms on chosen sorts of site. The learned potential PET-MAD relaxed the lowest, and r²SCAN chose among eight for a low energy, a clean gap, a small field in the channel and a usual density. The cell was aged until 47 anneals and pushes with PET-MAD proposed nothing that r²SCAN put 0.01 eV lower. r²SCAN then relaxed its atoms and its period. A real interface has many local structures, and this is only one.", "method": "Plane-wave PAW DFT in our DFT code, with waves that fade out about a cutoff of 510 eV and end at 561, the one k-point (¼, ¼, ¼) and 0.01 eV of Gaussian smearing. The meta-GGA r²SCAN and the screened hybrid HSE06 each relaxed all the atoms, at a fixed lattice. The learned potential PET-MAD, which knows no charge, relaxed 81 starts near this site and proposed 30 forms. Rough neutral single points, and then the relaxed states' orbitals, suggested which charges could be stable with the Fermi level between about -1.6 and 2.7 eV on HSE06's scale below. No charge past ±4 was tried, nor past ±2 in a cell that differs from the clean one only by an O atom or an added H. r²SCAN relaxed the likeliest forms, and some that were built by rule, with the charge +1, 0, −1 or −3. In each charge that it held, it also relaxed any new form among the lowest two that another learned potential found from those forms and 32 or more distortions. That search had two rounds, whose starts and forms are counted together, repeats included. The second had more and other distortions, and handed up to twice as many forms to r²SCAN. HSE06 relaxed the lowest of them and further starts, with the charge +1, 0 or −1. Each charge's lowest state was then solved again, in every functional, with a free spin and a search for lower electronic states. A charge counts only if it stays at the defect. Its periodic images are removed by this study's own solution of Komsa and Pasquarello's model, with a Gaussian charge and a fitted dipole between layers of calculated permittivity, lined up at the far atoms. As a check, HSE06 relaxed each state again in a cell of twice the area, without that search. A layer's band edges are calculated apart, in the same functional on a k-mesh, and lined up by the potential at its inner atoms. They are the bulk material's, and lack a thin layer's confinement, though a monolayer's are those of the lone sheet. A crystal's have r²SCAN's shift from spin–orbit coupling, which nothing else has, and a glass's lie in the tails of its bands. No energy has vibrations or temperature.", "known_errors": "Against 10 measured levels of dangling bonds at Si and SiC under SiO₂, HSE06 was 0.58 eV off on average (28% of the gap). That failed our check, as it did no better between like cases than predicting no change. On Si its +1/0 levels were on average 0.31 eV too low (28%), and its 0/−1 levels 0.13 eV too high (12%). On SiC those of a C adatom over a second-layer C, which may not be the measured centre, were 2.01 eV too high (62%). Against 46 measured levels of main-group defects in bulk crystals, placed in the middle of such stacks' channels, HSE06 gave a value for 43, and was 0.13 eV off on average (7% of the gap). That missed our marks, but beat predicting no change between like cases. Against 24 measured levels of transition metals placed likewise, HSE06 was 0.18 eV off on average (13% of the gap). That passed our check. Against 9 measured levels in insulators, which are less surely assigned, HSE06 gave a value for 7, and was 0.54 eV off on average (8% of the insulator's calculated gap), mostly too low. That missed our marks, but beat predicting no change between like cases. Against 36 measured valence offsets at insulators, HSE06 was 0.73 eV off on average (36% of their size), mostly too low. That missed our marks, but beat predicting no change between like cases. HSE06's isotropic hyperfine couplings were a median of 22% from 9 measured ones. That missed our marks, but beat predicting no change between like cases. A 4×4 k-mesh moved r²SCAN's formation energies of seven defects by up to 0.03 eV (about 1%) in a stack on Si that is 12 Å wide, and a Si vacancy's by 0.18 eV (about 5%) in one of 11 Å. The search for forms had one round unless the method says two, and it can miss a lower one, above all in a glass. After one round, a harder search put some charge over 0.1 eV lower in r²SCAN in 18 of 70 random defects, by 0.55 eV on average (19% of those formation energies) and up to 1.3. After two, a third round did so in 8 of 50 others, by 0.47 eV on average (23% of those formation energies) and up to 1.0. A state with fewer than two unpaired electrons had our DFT code's light search for lower electronic states, and its standard one lowered none of 180 such states. In 139 defects, VASP's r²SCAN levels on the same structures differed by 0.02 eV on average (0.8% of the first layer's HSE06 gap).", "notes": ["In HSE06 these atoms have left their sites in the clean stack, by up to 3.3 Å: in charge +1, O201 and O225; in charge 0 and −1, O201. The energies and levels of such a charge include that rearrangement.", "A cell of twice the area moves HSE06's energy of charge +1 by -0.21 eV, so the values aren't converged to better than that.", "The defect may have further levels in its own layer's wider gap, since a charge whose orbital lies in the bands of Si can't be kept on it here."], "conventions": "Edges, levels and orbitals count from each functional's own valence edge of Si, where that layer comes nearest to the defect. A formation energy has the Fermi level there, and exchanges atoms with grey As and Si. A solid element has its r²SCAN structure, with rVV10 for As, a dense k-mesh, and no spin unless it's Cr, Mn, Fe, Co or Ni. Atoms keep their numbers in the clean stack. The near atoms' places count from the defect's centre, with z across the layers. Each is at its periodic image nearest that, so a bond may cross the cell's edge. An IAO charge is an atom's charge in our DFT code's intrinsic atomic orbitals. A distortion includes any shift of whole layers against each other, which so small a cell can exaggerate.", "the_site_in_the_clean_stack_in_HSE06": {"atoms": [{"atom": "Si168", "bonds_angstrom": ["O 1.595", "O 1.607", "O 1.609", "N 1.722"], "bond_angles_degrees": [102.7, 105.7, 108.7, 110.3, 113.8, 115.6], "iao_charge": 1.76}]}, "band_edges_eV": {"HSE06": {"Si": {"valence": 0.0, "conduction": 1.13}, "amorphous Si₄O₅N₂": {"valence": -2.26, "conduction": 3.74}}, "HISS": {"Si": {"valence": 0.0, "conduction": 1.41}, "amorphous Si₄O₅N₂": {"valence": -2.6, "conduction": 4.27}}, "TASK": {"Si": {"valence": 0.0, "conduction": 1.0}, "amorphous Si₄O₅N₂": {"valence": -2.18, "conduction": 4.44}}, "r²SCAN": {"Si": {"valence": 0.0, "conduction": 0.76}, "amorphous Si₄O₅N₂": {"valence": -1.86, "conduction": 3.18}}, "G₀W₀ from HSE06, in the bulk crystal, on HSE06's scale, with no like correction to the defect's levels": {"known_error": "G₀W₀'s edges aren't shown to be better than the hybrids'. It has no vertex terms or vibrations, its gap of Si is 1.41 eV, or 26% over the 1.12 measured at room temperature, and a start from r²SCAN made seven crystals' gaps 6 to 15% narrower.", "Si": {"valence": -0.55, "conduction": 0.86}}}, "lowest held charges as the Fermi level rises through the gap of Si": {"HSE06": ["+1", "0", "−1"], "HISS": ["+1", "0"], "TASK": ["+1", "0", "−1"], "r²SCAN": ["+1", "0"]}, "charge_transition_levels": [{"charges": "+1/0", "eV": {"HSE06": 0.63, "HISS": 0.85, "TASK": 0.37, "r²SCAN": 0.35}, "against Si": {"in the gap": ["HSE06", "HISS", "TASK", "r²SCAN"]}, "in_HSE06": {"both_charges_can_be_the_lowest": true, "mass_weighted_distortion_angstrom_root_u": 19.3, "note": "The two charges differ in their bonds, so the distortion and any relaxation energy include that rebonding, which may have a barrier.", "from the edges of Si, eV": {"over_valence": 0.63, "under_conduction": 0.5}, "from the edges of amorphous Si₄O₅N₂, eV": {"over_valence": 2.89, "under_conduction": 3.11}, "at the fixed atoms of charge 0": {"vertical_level_eV": -0.04, "relaxation_energy_eV": 0.67}, "eV in a cell of twice the area": 0.76}}, {"charges": "0/−1", "eV": {"HSE06": 1.11, "HISS": 1.47, "TASK": 0.9, "r²SCAN": 0.81}, "against Si": {"in the gap": ["HSE06", "TASK"], "over the conduction edge": ["HISS", "r²SCAN"]}, "in_HSE06": {"both_charges_can_be_the_lowest": true, "mass_weighted_distortion_angstrom_root_u": 2.7, "from the edges of Si, eV": {"over_valence": 1.11, "under_conduction": 0.02}, "from the edges of amorphous Si₄O₅N₂, eV": {"over_valence": 3.37, "under_conduction": 2.63}, "at the fixed atoms of charge −1": {"vertical_level_eV": 0.69, "relaxation_energy_eV": 0.42}, "eV in a cell of twice the area": 1.11}}], "U = E(q+1) + E(q−1) − 2E(q), in eV, by q": {"0": {"HSE06": 0.48, "HISS": 0.62, "TASK": 0.53, "r²SCAN": 0.46}}, "charge_states": [{"charge": "+1", "formation_energy_eV": {"HSE06": 4.12, "HISS": 4.17, "r²SCAN": 4.4}, "in_HSE06": {"net_spin_moment_mu_B": 0, "atoms": [{"atom": "As237", "bonds_angstrom": {"O210": 1.769, "N133": 1.818, "Si1": 2.54, "Si7": 2.669}, "bond_angles_degrees": [101.2, 102.1, 107.9, 113.9, 115.4, 115.7], "iao_charge": 0.9}, {"atom": "Si1", "bonds_angstrom": {"O225": 1.601, "N142": 1.721, "Si11": 2.383, "As237": 2.54}, "bond_angles_degrees": [96.3, 103.9, 105.6, 112.6, 117.0, 118.7], "iao_charge": 1.03, "iao_charge_in_the_clean_stack": 0.99}, {"atom": "Si13", "bonds_angstrom": {"O225": 1.666, "Si4": 2.286, "Si21": 2.307, "Si25": 2.328}, "bond_angles_degrees": [95.4, 106.6, 107.2, 112.6, 115.7, 117.7], "iao_charge": 0.45, "iao_charge_in_the_clean_stack": -0.18}, {"atom": "Si7", "bonds_angstrom": {"O201": 1.601, "O193": 1.623, "Si17": 2.387, "As237": 2.669}, "bond_angles_degrees": [93.8, 105.6, 110.1, 113.6, 113.9, 116.9], "iao_charge": 1.13, "iao_charge_in_the_clean_stack": 1.08}, {"atom": "Si18", "bonds_angstrom": {"O201": 1.663, "Si21": 2.365, "Si9": 2.393, "Si27": 2.456}, "bond_angles_degrees": [94.5, 103.0, 105.3, 112.9, 114.1, 127.3], "iao_charge": 0.46, "iao_charge_in_the_clean_stack": -0.18}], "new_bonds_angstrom": {"Si1–As237": 2.54, "Si7–As237": 2.67, "Si13–O225": 1.67, "Si18–O201": 1.66, "N133–As237": 1.82, "O210–As237": 1.77}, "broken_bonds_angstrom": {"Si1–Si13": 3.08, "Si7–Si18": 3.15}, "largest_move_of_a_host_atom_angstrom": {"within 5 Å": 2.08, "beyond": 0.25}, "included_correction_for_periodic_images_eV": 0.07, "near_atoms_angstrom": {"As237": [0.35, 0.22, 0.4], "O210": [0.38, -0.74, -1.08], "N133": [0.71, 1.88, -0.25], "Si7": [-1.92, 0.08, 1.8], "Si152": [-0.3, -1.76, -2.17], "Si1": [2.28, -0.16, 2.01], "Si172": [-0.41, 3.13, 0.15], "O201": [-1.62, -1.39, 2.34], "Si159": [2.05, 2.14, -1.33], "O236": [-1.54, -2.5, -1.43], "N123": [-1.98, 2.7, -0.32], "O193": [-3.26, 0.07, 0.88], "O228": [3.16, 1.05, -0.94], "O225": [1.7, -1.5, 2.66], "O235": [-1.16, 2.14, -2.78], "O233": [-0.49, 3.34, 1.75], "N143": [1.56, 2.06, -2.97], "N142": [3.84, -0.38, 1.31], "Si11": [1.99, 1.54, 3.66], "Si17": [-1.95, 1.48, 3.74], "Si18": [-1.73, -2.52, 3.56], "Si9": [-1.03, -4.35, 2.18], "Si13": [1.89, -2.48, 4.0], "Si4": [2.02, -4.43, 2.81], "Si21": [-0.06, -2.32, 5.22], "Si27": [-3.81, -2.34, 4.85], "Si25": [3.87, -2.28, 5.21]}}, "change of HSE06's formation energy in a cell of twice the area, eV": -0.21, "higher_forms_without_the_electronic_search": {"r²SCAN": [{"eV_higher": 0.3, "net_spin_moment_mu_B": 0, "new_bonds_angstrom": {"Si1–O201": 1.62, "Si11–O201": 1.65, "N133–As237": 1.84, "O210–As237": 1.74, "O225–As237": 1.76}, "broken_bonds_angstrom": {"Si1–Si11": 3.1, "Si7–O201": 3.95}}, {"eV_higher": 0.36, "net_spin_moment_mu_B": 0, "new_bonds_angstrom": {"Si7–As237": 2.64, "Si18–O201": 1.67, "N133–As237": 1.81, "O210–As237": 1.74, "O225–As237": 1.74}, "broken_bonds_angstrom": {"Si7–Si18": 3.13}}, {"eV_higher": 0.7, "net_spin_moment_mu_B": 0, "new_bonds_angstrom": {"Si7–As237": 2.64, "Si17–O201": 1.68, "N133–As237": 1.83, "O210–As237": 1.74, "O225–As237": 1.74}, "broken_bonds_angstrom": {"Si7–Si17": 3.12}}, {"eV_higher": 0.74, "net_spin_moment_mu_B": 0, "new_bonds_angstrom": {"Si1–As237": 2.5, "Si13–O225": 1.68, "N133–As237": 1.8, "O201–As237": 1.71, "O210–As237": 1.74}, "broken_bonds_angstrom": {"Si1–Si13": 3.04}}, {"eV_higher": 2.02, "net_spin_moment_mu_B": 0, "new_bonds_angstrom": {"N133–As237": 1.75, "O201–As237": 1.66, "O210–As237": 1.68, "O225–As237": 1.68}}]}}, {"charge": "0", "formation_energy_eV": {"HSE06": 4.75, "HISS": 5.02, "r²SCAN": 4.75}, "in_HSE06": {"net_spin_moment_mu_B": 1, "atoms": [{"atom": "As237", "bonds_angstrom": {"O225": 1.779, "O210": 1.78, "N133": 1.87}, "bond_angles_degrees": [90.2, 98.6, 104.6], "iao_charge": 1.23}, {"atom": "Si7", "bonds_angstrom": {"O193": 1.663, "Si17": 2.354, "Si18": 2.368}, "bond_angles_degrees": [106.6, 113.4, 116.7], "iao_charge": 0.5, "iao_charge_in_the_clean_stack": 1.08}, {"atom": "Si1", "bonds_angstrom": {"O201": 1.615, "O225": 1.626, "N142": 1.728, "Si13": 2.352}, "bond_angles_degrees": [104.4, 105.1, 106.9, 112.3, 113.2, 114.6], "iao_charge": 1.36, "iao_charge_in_the_clean_stack": 0.99}, {"atom": "Si11", "bonds_angstrom": {"O201": 1.632, "Si2": 2.317, "Si23": 2.355, "Si20": 2.355}, "bond_angles_degrees": [100.0, 100.1, 110.0, 110.7, 112.6, 122.8], "iao_charge": 0.58, "iao_charge_in_the_clean_stack": -0.09}, {"atom": "O201", "bonds_angstrom": {"Si1": 1.615, "Si11": 1.632}, "bond_angles_degrees": [147.5], "iao_charge": -0.91, "iao_charge_in_the_clean_stack": -0.91}], "new_bonds_angstrom": {"Si1–O201": 1.61, "Si11–O201": 1.63, "N133–As237": 1.87, "O210–As237": 1.78, "O225–As237": 1.78}, "broken_bonds_angstrom": {"Si1–Si11": 3.12, "Si7–O201": 4.01}, "largest_move_of_a_host_atom_angstrom": {"within 5 Å": 3.3, "beyond": 0.24}, "hirshfeld_spins": {"Si7": 0.45, "As237": 0.12, "Si17": 0.07}, "hyperfine_couplings_MHz": [{"atom": "As237", "isotope": "As-75", "isotropic": 972.9, "principal_values": [932.8, 962.9, 1022.9]}, {"atom": "Si7", "isotope": "Si-29", "isotropic": -420.8, "principal_values": [-535.7, -364.9, -361.7]}, {"atom": "O210", "isotope": "O-17", "isotropic": -28.3, "principal_values": [-44.5, -20.3, -20.1]}, {"atom": "Si26", "isotope": "Si-29", "isotropic": -32.6, "principal_values": [-43.1, -28.0, -26.9]}], "localised_orbitals": [{"eV": 0.03, "spin": "up", "filling": 1.0, "share_on_the_near_atoms": 0.58, "largest_shares": {"Si7": 0.36, "As237": 0.1, "Si17": 0.07, "Si18": 0.06}}], "included_correction_for_periodic_images_eV": 0.0, "near_atoms_angstrom": {"As237": [0.0, 0.0, 0.0], "O225": [1.29, -0.93, 0.8], "O210": [0.46, -0.71, -1.57], "N133": [0.73, 1.7, -0.24], "Si172": [-0.33, 2.99, 0.18], "Si7": [-2.0, -0.21, 2.29], "Si152": [-0.24, -1.89, -2.42], "Si1": [2.31, -0.65, 2.03], "Si159": [2.08, 1.98, -1.3], "N123": [-1.92, 2.65, -0.31], "O201": [1.87, 0.8, 2.6], "O236": [-1.47, -2.57, -1.6], "O193": [-3.24, -0.12, 1.18], "O228": [3.24, 0.92, -0.91], "O235": [-1.17, 2.03, -2.8], "O233": [-0.43, 3.24, 1.79], "N143": [1.59, 1.95, -2.95], "N142": [3.9, -0.63, 1.36], "Si18": [-1.81, -2.24, 3.5], "Si17": [-2.03, 1.52, 3.87], "Si11": [1.89, 1.85, 3.85], "Si13": [2.03, -2.13, 3.84], "Si2": [2.45, 3.8, 2.71], "Si20": [-0.05, 1.65, 5.16], "Si23": [3.8, 1.61, 5.2]}}, "change of HSE06's formation energy in a cell of twice the area, eV": -0.08, "higher_forms_without_the_electronic_search": {"r²SCAN": [{"eV_higher": 0.25, "net_spin_moment_mu_B": 1, "new_bonds_angstrom": {"Si1–As237": 2.52, "Si7–As237": 2.67, "Si13–O225": 1.66, "Si18–O201": 1.65, "N133–As237": 1.87, "O210–As237": 1.89}, "broken_bonds_angstrom": {"Si1–Si13": 3.1, "Si7–Si18": 3.15}}, {"eV_higher": 0.32, "net_spin_moment_mu_B": 1, "new_bonds_angstrom": {"Si7–As237": 2.7, "Si18–O201": 1.65, "N133–As237": 1.86, "O210–As237": 1.83, "O225–As237": 1.77}, "broken_bonds_angstrom": {"Si7–Si18": 3.13}}, {"eV_higher": 0.57, "net_spin_moment_mu_B": 1, "new_bonds_angstrom": {"Si18–O201": 1.67, "N133–As237": 1.87, "O210–As237": 1.79, "O225–As237": 1.78}, "broken_bonds_angstrom": {"Si7–Si18": 2.82}}, {"eV_higher": 0.85, "net_spin_moment_mu_B": 1, "new_bonds_angstrom": {"Si17–O201": 1.69, "N133–As237": 1.88, "O210–As237": 1.8, "O225–As237": 1.78}, "broken_bonds_angstrom": {"Si7–Si17": 2.75}}, {"eV_higher": 0.98, "net_spin_moment_mu_B": 1, "new_bonds_angstrom": {"Si1–As237": 2.55, "Si13–O225": 1.66, "N133–As237": 1.86, "O201–As237": 1.75, "O210–As237": 1.82}, "broken_bonds_angstrom": {"Si1–Si13": 3.07}}, {"eV_higher": 1.45, "net_spin_moment_mu_B": 1, "new_bonds_angstrom": {"N133–As237": 1.85, "O201–As237": 1.87, "O210–As237": 1.86, "O225–As237": 1.75}}, {"eV_higher": 2.16, "net_spin_moment_mu_B": 1, "new_bonds_angstrom": {"N133–As237": 1.9, "O201–As237": 1.72, "O210–As237": 1.74, "O225–As237": 1.88}}, {"eV_higher": 2.41, "net_spin_moment_mu_B": 1, "new_bonds_angstrom": {"O201–As237": 1.78, "O210–As237": 1.79, "O225–As237": 1.73}}]}}, {"charge": "−1", "formation_energy_eV": {"HSE06": 5.86, "HISS": 6.49, "r²SCAN": 5.56}, "in_HSE06": {"net_spin_moment_mu_B": 0, "atoms": [{"atom": "As237", "bonds_angstrom": {"O225": 1.795, "O210": 1.87, "N133": 1.905}, "bond_angles_degrees": [86.7, 99.0, 101.1], "iao_charge": 1.13}, {"atom": "Si1", "bonds_angstrom": {"O201": 1.613, "O225": 1.619, "N142": 1.736, "Si13": 2.358}, "bond_angles_degrees": [105.0, 106.5, 108.4, 110.5, 112.7, 113.5], "iao_charge": 1.37, "iao_charge_in_the_clean_stack": 0.99}, {"atom": "Si11", "bonds_angstrom": {"O201": 1.627, "Si2": 2.319, "Si23": 2.357, "Si20": 2.36}, "bond_angles_degrees": [99.0, 99.7, 110.6, 111.0, 112.6, 122.7], "iao_charge": 0.58, "iao_charge_in_the_clean_stack": -0.09}, {"atom": "Si7", "bonds_angstrom": {"O193": 1.711, "Si17": 2.367, "Si18": 2.4}, "bond_angles_degrees": [99.0, 108.7, 109.9], "iao_charge": 0.27, "iao_charge_in_the_clean_stack": 1.08}, {"atom": "O201", "bonds_angstrom": {"Si1": 1.613, "Si11": 1.627}, "bond_angles_degrees": [149.1], "iao_charge": -0.91, "iao_charge_in_the_clean_stack": -0.91}], "new_bonds_angstrom": {"Si1–O201": 1.61, "Si11–O201": 1.63, "N133–As237": 1.91, "O210–As237": 1.87, "O225–As237": 1.79}, "broken_bonds_angstrom": {"Si1–Si11": 3.12, "Si7–O201": 3.88}, "largest_move_of_a_host_atom_angstrom": {"within 5 Å": 3.35, "beyond": 0.27}, "localised_orbitals": [{"eV": 0.81, "spin": "both", "filling": 1.0, "share_on_the_near_atoms": 0.62, "largest_shares": {"Si7": 0.33, "As237": 0.13, "Si17": 0.08, "Si18": 0.06}}], "included_correction_for_periodic_images_eV": 0.08, "near_atoms_angstrom": {"As237": [-0.04, -0.06, -0.09], "O225": [1.25, -0.93, 0.81], "N133": [0.73, 1.68, -0.23], "O210": [0.68, -0.82, -1.64], "Si7": [-1.82, -0.13, 2.14], "Si172": [-0.32, 2.97, 0.21], "Si152": [-0.16, -1.91, -2.46], "Si1": [2.29, -0.63, 2.01], "Si159": [2.07, 1.96, -1.28], "N123": [-1.91, 2.65, -0.3], "O201": [1.92, 0.83, 2.59], "O236": [-1.39, -2.57, -1.6], "O193": [-3.22, -0.1, 1.15], "O228": [3.24, 0.92, -0.91], "O235": [-1.19, 2.03, -2.82], "O233": [-0.44, 3.24, 1.81], "N143": [1.59, 1.93, -2.95], "N142": [3.9, -0.63, 1.36], "Si18": [-1.81, -2.13, 3.48], "Si17": [-2.06, 1.47, 3.86], "Si11": [1.88, 1.86, 3.85], "Si13": [2.02, -2.1, 3.84], "Si2": [2.45, 3.81, 2.72], "Si20": [-0.08, 1.66, 5.14], "Si23": [3.79, 1.62, 5.2]}}, "change of HSE06's formation energy in a cell of twice the area, eV": -0.08, "higher_forms_without_the_electronic_search": {"r²SCAN": [{"eV_higher": 0.41, "net_spin_moment_mu_B": 0, "new_bonds_angstrom": {"Si1–As237": 2.47, "Si7–As237": 2.53, "Si13–O225": 1.64, "Si18–O201": 1.64, "N133–As237": 1.91}, "broken_bonds_angstrom": {"Si1–Si13": 3.11, "Si7–Si18": 3.16}}, {"eV_higher": 0.44, "net_spin_moment_mu_B": 0, "new_bonds_angstrom": {"N133–As237": 1.92, "O201–As237": 1.98, "O210–As237": 2.0, "O225–As237": 1.8}}, {"eV_higher": 0.71, "net_spin_moment_mu_B": 0, "new_bonds_angstrom": {"Si1–As237": 2.47, "Si13–O225": 1.64, "N133–As237": 1.94, "O201–As237": 1.98, "O210–As237": 2.11}, "broken_bonds_angstrom": {"Si1–Si13": 3.13}}, {"eV_higher": 0.81, "net_spin_moment_mu_B": 0, "new_bonds_angstrom": {"Si17–O201": 1.67, "N133–As237": 1.89, "O210–As237": 1.81, "O225–As237": 1.78}, "broken_bonds_angstrom": {"Si7–Si17": 2.7}}, {"eV_higher": 1.17, "net_spin_moment_mu_B": 0, "new_bonds_angstrom": {"Si1–As237": 2.41, "Si13–O225": 1.62, "O201–As237": 1.8, "O210–As237": 1.81}, "broken_bonds_angstrom": {"Si1–Si13": 3.24}}, {"eV_higher": 1.44, "net_spin_moment_mu_B": 0, "new_bonds_angstrom": {"Si13–O225": 1.68, "N133–As237": 1.87, "O201–As237": 1.76, "O210–As237": 1.79}, "broken_bonds_angstrom": {"Si1–Si13": 2.7}}, {"eV_higher": 1.55, "net_spin_moment_mu_B": 0, "new_bonds_angstrom": {"N133–As237": 1.97, "O201–As237": 1.76, "O210–As237": 1.8, "O225–As237": 2.13}}, {"eV_higher": 1.59, "net_spin_moment_mu_B": 0, "new_bonds_angstrom": {"Si13–O225": 1.64, "N133–As237": 1.9, "O201–As237": 1.81, "O210–As237": 1.82}, "broken_bonds_angstrom": {"Si1–Si13": 3.14}}]}}], "charges_tried_and_not_held": {"r²SCAN": {"−3": "an electron lay in the stack's own empty states, wholly or in part"}}, "agreement_of_the_functionals": {"formation_energies_of_one_sign": "3 of 3"}, "run_times": ["r²SCAN relaxation in our DFT code, 42 runs (236 atoms): 60 to 724 s each on 16 vCPUs (AMD EPYC, AMD EPYC 9755, Intel Xeon).", "search of the defect's forms with the learned potential PET-MAD, 2 runs (236 atoms): 321 to 960 s each on 16 vCPUs (AMD EPYC).", "r²SCAN single point with a search for lower states in our DFT code, 7 runs (236 atoms): 93 to 378 s each on 16 vCPUs (AMD EPYC, Intel Xeon).", "r²SCAN rough single points on the proposed forms in our DFT code, 8 runs (236 atoms): 58 to 217 s each on 16 vCPUs (AMD EPYC 9755, Intel Xeon).", "relaxations with a learned potential, and not DFT, 6 runs (236 atoms): 7 to 16 s each on one shared H100.", "HSE06 relaxation in our DFT code, 4 runs (236 atoms): 245 to 886 s each on 16 vCPUs (AMD EPYC, Intel Xeon).", "HSE06 single point with a search for lower states in our DFT code (236 atoms): 29 s on one H200.", "HSE06 single point with a search for lower states in our DFT code, 6 runs (236 atoms): 30 to 42 s each on one H100.", "HISS single point with a search for lower states in our DFT code, 3 runs (236 atoms): 45 to 49 s each on one H100.", "HISS single point with a search for lower states in our DFT code (236 atoms): 48 s on one H200.", "TASK single point with a search for lower states in our DFT code, 3 runs (236 atoms): 11 to 17 s each on one H100.", "TASK single point with a search for lower states in our DFT code (236 atoms): 90 s on 16 vCPUs (AMD EPYC).", "r²SCAN relaxation in our DFT code (236 atoms): 12 s on one H100.", "HSE06 relaxation in our DFT code (472 atoms): 36 s on one H200.", "HSE06 relaxation in our DFT code, 3 runs (472 atoms): 32 to 57 s each on one H100."]}